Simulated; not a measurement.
{"formula": "BaGeRuO5", "space_group": "C2/c", "property": "electric field gradients and quadrupole couplings", "method": {"name": "r²SCAN", "program": "dft", "known_error": "In our tests on 74 crystals, none a known magnet or with a U, 83 quadrupole couplings lay typically 10% from the measured ones, but small ones can be far off, and in four salts with nearly degenerate d orbitals Fe's Mössbauer splittings were mostly 1.6 to 3 times too large."}, "notes": ["The gradients are for atoms at rest. Vzz is the tensor's principal value of largest size. A coupling is the size of eQVzz/h, for the isotope's tabulated quadrupole moment Q (Stone, IAEA, INDC(NDS)-0833, 2021). A site's number counts its element's sites in the structure's order.", "The gradients are those of the magnetic state, whose order, uneven filling of the orbitals or slight distortion can give a site a gradient or an asymmetry that the structure's symmetry forbids. Where it makes a site's atoms differ, the largest is given. An NQR line leaves out the hyperfine field of that order, which would split it.", "The remaining notes are on the crystal's structure and ground state.", "r²SCAN can choose the wrong magnetic order, or give one to a crystal that really has none."], "caution": "Some of these results are doubtful; see the notes after them.", "values": {"sites": {"Ba": {"Vzz_1e21_V_per_m2": 14.0, "asymmetry": 0.63, "isotope": "137Ba", "quadrupole_coupling_size_MHz": 79.9, "highest_NQR_line_MHz": 42.5}, "Ge": {"Vzz_1e21_V_per_m2": 1.37, "asymmetry": 0.06, "isotope": "73Ge", "quadrupole_coupling_size_MHz": 6.49, "highest_NQR_line_MHz": 1.08}, "Ru": {"Vzz_1e21_V_per_m2": 4.49, "asymmetry": 0.93, "isotope": "101Ru", "quadrupole_coupling_size_MHz": 49.9, "highest_NQR_line_MHz": 13.4}, "O1": {"Vzz_1e21_V_per_m2": 4.89, "asymmetry": 0.23, "Vzz_axis": "along c", "isotope": "17O", "quadrupole_coupling_size_MHz": 3.02, "highest_NQR_line_MHz": 0.898}, "O2": {"Vzz_1e21_V_per_m2": 10.8, "asymmetry": 0.63, "Vzz_axis": "at 23° to its shortest bond (to Ge)", "isotope": "17O", "quadrupole_coupling_size_MHz": 6.69, "highest_NQR_line_MHz": 1.88}, "O3": {"Vzz_1e21_V_per_m2": 12.7, "asymmetry": 0.48, "Vzz_axis": "at 15° to its shortest bond (to Ge)", "isotope": "17O", "quadrupole_coupling_size_MHz": 7.89, "highest_NQR_line_MHz": 2.27}}}, "structure": {"cell": {"a": 6.975, "b": 9.457, "c": 7.263, "beta": 113.86}, "sites": [["Ba", "4e", 0, 0.34, 0.25], ["Ge", "4e", 0, 0.6963, 0.25], ["Ru", "4a", 0, 0, 0], ["O", "4e", 0, 0.0458, 0.25], ["O", "8f", 0.0963, 0.2016, 0.6036], ["O", "8f", 0.1939, 0.4188, 0.916]], "relaxed_in": "r²SCAN", "starting_structure": "a calculated one from the Alexandria database"}, "ground_state": {"method": "r²SCAN", "program": "dft", "energy_above_hull_meV_per_atom": 56, "magnetic_order": "antiferromagnetic"}, "notes_on_the_results": {"notes": ["By Löwdin's projections, O1's p orbital along the axis of Vzz holds 1.52 electrons, and the two across it 1.64 each on average; O2's p orbital along the axis of Vzz holds 1.51 electrons, and the two across it 1.75 each on average; O3's p orbital along the axis of Vzz holds 1.48 electrons, and the two across it 1.77 each on average. These counts move charge from anions to cations, so they compare only between sites with like neighbours, and to about 0.03 electron. In our tests such counts followed large changes of a gradient, but not always those of about 10%.", "Where the asymmetry is near 1, Vzz's sign and axis say little.", "The remaining notes are on the crystal's structure and ground state.", "Without a U, the gap in r²SCAN of a compound with moments on an open d shell can be several times too narrow.", "The ground state leaves out spin–orbit coupling, which is strong on Ru, and can change or remove the moments, and with them the order and any gap."]}, "run_times": {"this_property": ["r²SCAN single point with electric field gradients (32 atoms, 90 k-points, spin-polarised): 49 s on 16 vCPUs (AMD EPYC).", "r²SCAN single point (32 atoms, 90 k-points, spin-polarised): 51 s on 16 vCPUs (AMD EPYC).", "Together these used 27 vCPU-minutes."]}}